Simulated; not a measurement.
{"formula": "RhSn4S8", "space_group": "R-3m", "property": "band gap", "method": {"name": "HSE06, without phonons or spin–orbit coupling", "program": "dft", "known_error": "In our tests HSE06 and r²SCAN disagreed on which magnets are half-metals, as on Co₂MnSi and Co₂FeSi, and we have no test of one spin's gap against measurement."}, "notes": ["HSE06 exaggerates a metal's splitting of the spins, and can make a half-metal of one that really has no such gap, or no moments.", "The calculation keeps the crystal's symmetry, so it could miss a gap that needs orbitals or charges to order, or atoms to pair.", "Spin–orbit coupling, which is left out, can open a gap in a partly filled 4d or 5d shell.", "An atomic sphere holds only a third to three quarters of a 4d or 5d ion's spin."], "caution": "Some of these results are doubtful; see the notes after them.", "values": {"band_gap_eV": 0.0, "gap_of_one_spin_eV": 1.2, "sizes_of_the_largest_moments_within_atomic_spheres_μB": {"Rh": 0.65}}, "structure": {"cell": {"a": 7.471, "c": 17.937}, "sites": [["Rh", "3a", 0, 0, 0], ["Sn", "3b", 0, 0, 0.5], ["Sn", "9d", 0.5, 0, 0.5], ["S", "6c", 0, 0, 0.2488], ["S", "18h", 0.152, 0.848, 0.0805]], "relaxed_in": "r²SCAN", "starting_structure": "a calculated one from the Alexandria database"}, "ground_state": {"method": "r²SCAN", "program": "dft", "energy_above_hull_meV_per_atom": 56, "band_gap_eV": 0.0, "band_gap_with_spin_orbit_eV": 0.0, "magnetic_order": "ferromagnetic"}, "notes_on_the_results": {"notes": ["It is a half-metal in HSE06: the minority spin has a gap of 1.20 eV, with the Fermi level about 1.0 eV above the gap's lower edge.", "HSE06's state is the lower of two that were found with the d or f orbitals filled differently, by 4 meV per atom.", "In r²SCAN it isn't a half-metal.", "HSE06's run for the gap ends with other moments than the ground state's: the net moment per formula unit goes from 0.64 to 1.00 μB.", "The remaining notes are on the crystal's structure and ground state.", "DFT often gives a metal weak moments that the real one lacks, so this one's may not be real.", "The moments vanish in a run with spin–orbit coupling, so the magnetic order that is given may exist only without it."]}, "run_times": {"this_property": ["HSE06 single point with band energies (13 atoms, 4×4×4 k-mesh, bands at 5 k-points, spin-polarised): 93 s on 16 vCPUs (AMD EPYC).", "HSE06 single point with band energies (13 atoms, 4×4×4 k-mesh, bands at 5 k-points, spin-polarised): 72 s on 32 vCPUs (AMD EPYC).", "PBEsol+U single point, 6 runs (13 atoms, 2×2×2 k-mesh, spin-polarised): 6 to 14 s each on 4 vCPUs (AMD EPYC), summing to 61 s.", "PBEsol+U search for the lowest filling of the orbitals (13 atoms, 2×2×2 k-mesh, spin-polarised, light settings): 40 s on 4 vCPUs (AMD EPYC).", "Together these used 70 vCPU-minutes."]}}